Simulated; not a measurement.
{"formula": "V4Ru3Ir", "space_group": "Pmmm", "property": "magnetocrystalline anisotropy and orbital moments", "method": {"name": "r²SCAN with spin–orbit coupling, in the projected form, by second variation, summed by tetrahedra", "program": "dft", "known_error": "On 20 ferromagnetic metals in our tests, given their measured structures and orders, it had the measured easy direction for 16 and the anisotropy constant within a factor of two for 10, but another order can reverse its sign. r²SCAN has no unique form for spins that can tilt. On 60 random magnets with small cells, in the DFT code but with smearing, older PAW data and coarser k-meshes, the spin–orbit part in its multicollinear form, which we trust less, differed from the projected form's by a median of 21%, and had the other sign for 6. In the projected form, second variation came within 10% of self-consistent runs for 56 of the 58 of those that had both."}, "notes": ["The anisotropy field is 2K/M, the magnetic hardness is √(K/μ₀M²), and the bound on the energy product is for a coercivity as large as that field.", "With so heavy an element, second variation can be a third off a self-consistent result.", "The anisotropy is for 0 K, and includes the dipolar energy. We haven't tested the orbital moments against measurements.", "An element's sites are numbered as they come in the structure.", "The remaining notes are on the crystal's structure and ground state.", "r²SCAN can give a metal moments that are too large, or that the real one lacks, and can choose the wrong order."], "structure": {"cell": {"a": 3.033, "b": 4.241, "c": 8.465}, "sites": [["V", "1a", 0, 0, 0], ["V", "1c", 0, 0, 0.5], ["V", "2r", 0, 0.5, 0.2461], ["Ru", "1f", 0.5, 0.5, 0], ["Ru", "2s", 0.5, 0, 0.251], ["Ir", "1h", 0.5, 0.5, 0.5]], "relaxed_in": "r²SCAN", "starting_structure": "a calculated one from the Alexandria database"}, "values": {"anisotropy_constant_MJ_per_m3": 0.24, "anisotropy_energy_meV_per_magnetic_atom": 0.042, "easy_axis": "b", "hard_axis": "a", "direction_is_clear_of_the_k_point_error": true, "anisotropy_field_T": 1.3, "magnetic_hardness_parameter": 1.19, "bound_on_the_energy_product_kJ_per_m3": 43, "spin_magnetisation_T": 0.46, "orbital_moments_μB": {"spins along b": {"V1": -0.008, "V2": -0.032, "V3": 0.038, "Ru1": 0.015, "Ru2": 0.012, "Ir": -0.037}, "spins along c": {"V1": -0.001, "V2": 0.079, "V3": -0.018, "Ru1": 0.016, "Ru2": 0.012, "Ir": -0.033}}}, "ground_state": {"method": "r²SCAN", "program": "dft", "energy_above_hull_meV_per_atom": 76, "magnetic_order": "ferromagnetic"}, "notes_on_the_results": {"notes": ["Spin–orbit coupling is added to the collinear state by second variation. In r²SCAN the spin moments within atomic spheres are V1 1.02, V2 1.17, V3 1.09, Ru1 −0.23, Ru2 −0.21, Ir 0.19 μB.", "The easiest direction is b. Spins along c cost 0.042 meV per magnetic atom more, and along a, the hardest, 0.523. The barrier between the first two is K = 0.244 MJ/m³, to within about 0.055 from the k-points and how they are summed.", "In meV per magnetic atom, the energy along c less that along b is made of +0.059 from spin–orbit coupling in second variation with smearing, −0.018 from removing the smearing and +0.000 from the dipolar fields between the atoms (without a sample's shape). Half the change in each element's spin–orbit energy is V +0.012, Ru −0.014, Ir +0.054. That splits what two elements cause together equally between them, and would add up to the first part if second order were exact.", "Orbital moments are means over a site's atoms, projected on orthogonalised (Löwdin) atomic orbitals, in second variation, and positive where parallel to the atom's spin.", "The dipolar part is summed over the spin density of the run without spin–orbit coupling. It leaves out each atom's field on itself, taking an atom to be all the points that lie nearest to it.", "In its projected form, r²SCAN sees the spin density only along the direction that is being tested, so a tilt of the spins away from that direction has no exchange field.", "The finest k-mesh has 13,230 points. The directions' energies are summed on it by tetrahedra, which have no smearing but converge more slowly with the k-mesh. The density, the spin and orbital moments and the elements' shares have a Gaussian smearing of 0.1 eV. The PAW data and the cutoff, of 627 eV, are the defaults of the DFT code."]}, "run_times": {"this_property": ["r²SCAN single point (8 atoms, 490 k-points, spin-polarised): 41 s on 4 vCPUs (Intel Xeon).", "NumPy and SciPy, dipolar sum over the spin density: 5 s on 4 vCPUs (Intel Xeon).", "r²SCAN single point with force-theorem magnetic anisotropy, continued from the converged state, 2 runs (8 atoms, 490 k-points, spin-polarised): 6.1 min (3,920-point k-mesh for the non-self-consistent bands) and 14 min (13,230-point k-mesh for the non-self-consistent bands) on 4 vCPUs (Intel Xeon).", "Together these used 85 vCPU-minutes."]}}